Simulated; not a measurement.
{"formula": "TaFe4In", "space_group": "F-43m", "property": "magnetocrystalline anisotropy and orbital moments", "method": {"name": "r²SCAN with spin–orbit coupling, by second variation with a local stand-in for r²SCAN's exchange–correlation kernel in the spins' response", "program": "dft", "known_error": "We haven't tested its orbital moments against measurements."}, "notes": ["Orbital moments are means over a site's atoms, within atomic spheres, in second variation, and positive where parallel to the atom's spin.", "The finest k-mesh has 512 points, with 57 empty bands and a smearing of 0.1 eV.", "The remaining notes are on the crystal's structure and ground state.", "r²SCAN puts the magnetic metals Cr, Fe and Co too low in energy beside many of their compounds, so one that has been made can seem unstable, most of all where that element is among its competing phases.", "The magnetic orders were compared without spin–orbit coupling, which is strong on Ta, and can change which is lowest.", "r²SCAN can give a metal moments that are too large, or that the real one lacks, and can choose the wrong order."], "structure": {"cell": {"a": 6.918}, "sites": [["Ta", "4a", 0, 0, 0], ["Fe", "16e", 0.6253, 0.6253, 0.6253], ["In", "4c", 0.25, 0.25, 0.25]], "relaxed_in": "r²SCAN", "starting_structure": "a calculated one from the Alexandria database"}, "values": {"anisotropy_constant_MJ_per_m3": null, "spin_magnetisation_T": 1.14, "orbital_moments_μB": {"spins along a": {"Ta": -0.058, "Fe": 0.06, "In": 0.003}}}, "ground_state": {"method": "r²SCAN", "program": "dft", "energy_above_hull_meV_per_atom": 36, "magnetic_order": "ferrimagnetic"}, "notes_on_the_results": {"notes": ["Spin–orbit coupling is added to the collinear state by second variation. In r²SCAN the spin moments within atomic spheres are Ta −0.87, Fe 2.45, In −0.07 μB.", "The crystal and its order are cubic, so to second order in the coupling no direction is favoured. The fourth-order constant that is left isn't calculated. In a metal it is usually some hundredths of a MJ/m³, but can be much more where an atom has a large orbital moment."]}, "run_times": {"this_property": ["r²SCAN single point with force-theorem magnetic anisotropy (6 atoms, 8×8×8 k-mesh, spin-polarised): 43 s on 4 vCPUs (AMD EPYC)."]}}